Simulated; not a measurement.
{"formula": "K2AuH3", "space_group": "C2/c", "property": "effective masses", "method": {"name": "r²SCAN without spin–orbit coupling or phonons, as the bare bands' conductivity masses, averaged over each edge's carriers at 300 K", "program": "The DFT code and BoltzTraP2 26.3.1", "known_error": "In our tests against HSE06 with spin–orbit coupling, r²SCAN's mean masses were 8% off for the electrons of 12 semiconductors and 13% off for the holes of nine, which were mostly too light."}, "notes": ["A carrier's mass is the harmonic mean over directions.", "The distance to the next band is the least at one k-point, among the states within 0.1 eV of the edge.", "Spin–orbit coupling on its heavy atoms can change the masses markedly.", "Coordinates of k are in the reciprocal axes of the conventional cell.", "The remaining notes are on the crystal's structure and ground state.", "The gap in r²SCAN is typically 20 to 30% too narrow, by our tests."], "structure": {"cell": {"a": 10.825, "b": 6.853, "c": 7.443, "beta": 119.96}, "sites": [["K", "8f", 0.1636, 0.1706, 0.1851], ["Au", "4e", 0, 0.5586, 0.25], ["H", "4e", 0, 0.8403, 0.25], ["H", "8f", 0.166, 0.4922, 0.9356]], "relaxed_in": "r²SCAN", "starting_structure": "a calculated one from the Alexandria database"}, "values": {"electron_mass_mₑ": 0.45, "electron_masses_by_direction_mₑ": {"at 8° from c": 0.23, "along b": 0.82, "at 8° from the normal to the bc plane": 0.86}, "electron_density_of_states_mass_mₑ": 0.54, "effective_density_of_conduction_states_at_300_K_per_cm3": 9.9e+18, "conduction_bottom_at": "zone-boundary point k = (1, 0, 0)", "distance_to_the_next_conduction_band_eV": 1.68, "hole_mass_mₑ": 2.3, "hole_masses_by_direction_mₑ": {"along b": 1.5, "at 15° from [10−1]": 2.2, "at 9° from [101]": 5.5}, "hole_density_of_states_mass_mₑ": 4.4, "effective_density_of_valence_states_at_300_K_per_cm3": 2.3e+20, "valence_top_at": "near k = (1, 0.15, 0)", "distance_to_the_next_valence_band_eV": 0.0}, "ground_state": {"method": "r²SCAN", "program": "dft", "energy_above_hull_meV_per_atom": 36, "magnetic_order": "none"}, "run_times": {"this_property": ["r²SCAN single point with band energies (12 atoms, 45 k-points, bands at 66 k-points): 11 s on 4 vCPUs (AMD EPYC).", "r²SCAN single point with band energies, 4 runs (12 atoms, 45 k-points): from 6 s (bands at 320 k-points) to 11 s (bands at 267 k-points) on 16 vCPUs, summing to 33 s.", "BoltzTraP2, band interpolation and Boltzmann transport (12 atoms, 3 bands, 566 irreducible k-points): 5 s on 4 vCPUs (Intel Xeon).", "Together these used 9.9 vCPU-minutes."]}}